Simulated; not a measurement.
{"formula": "La4SnSbTe2", "space_group": "P2/m", "property": "orbital make-up of the electronic states", "method": {"name": "r²SCAN+rVV10, with Löwdin's projections of the states", "program": "our DFT code", "known_error": "In our tests on 61 crystals, our DFT code and VASP agreed within 0.05 eV on a centre and 1 point on a share nine times in ten, but another choice of orbitals often changes a share by 10 to 60% of itself, and typically moves a centre by 0.1 eV, or by 0.3 for an early metal's d and 0.7 for a metal's p."}, "notes": ["Our DFT code projects the states on free atoms' orbitals, made orthogonal by Löwdin's method, and our own script averages over energy, so counts and shares are approximate.", "A shell's centre is the mean energy of the middle 80% of its filled states, over all its element's atoms, and its marks are the means around their 10% and 90% points. Its count includes its share of the bonds, so a formally empty shell has one too.", "Energies are from the Fermi level, and states are counted down to −12 eV, or −17 for La 5d, Sn 5s, Sn 5p, Sb 5s, Sb 5p, Te 5s and Te 5p. A shell may have gaps between its marks, so its centre is a mean and needn't be a level. Weight in a distant band can pull a mark far out, and the centre too.", "Densities of states are of both spins, and are converged to about 5%, except beside narrow peaks and in dips. Those at the Fermi level are averaged over about 0.1 eV, so beside a steep edge they take in its tail.", "The rest of the states lies in shells that aren't named, such as most elements' outer s, or in no orbital, as between the atoms. Most metals' empty p shells aren't projected on, so their neighbours' counts and shares take in part of that weight.", "The d shell of La is wide enough to take in part of the neighbours' states, so its weight in the filled states and at the Fermi level can be too high.", "The f shell of La is empty in the free atom, so its count is mixed in from other states, and its weight in the filled states and at the Fermi level depends much on the projection.", "These states are calculated without spin–orbit coupling, which would split Sb 5p, Sn 5p and Te 5p."], "values": {"filled_shells": {"La 5d": {"electrons_per_atom": 2.0, "centre_eV": -2.58, "lower_mark_eV": null, "upper_mark_eV": -0.7}, "La 4f": {"electrons_per_atom": 0.2, "centre_eV": -1.89, "lower_mark_eV": -4.5, "upper_mark_eV": -0.4}, "Sn 5s": {"electrons_per_atom": 1.3, "centre_eV": -6.83, "lower_mark_eV": -7.0, "upper_mark_eV": -6.1}, "Sn 5p": {"electrons_per_atom": 3.0, "centre_eV": -1.3, "lower_mark_eV": -2.3, "upper_mark_eV": -0.9}, "Sb 5s": {"electrons_per_atom": 1.5, "centre_eV": -9.17, "lower_mark_eV": -9.2, "upper_mark_eV": -9.0}, "Sb 5p": {"electrons_per_atom": 3.7, "centre_eV": -2.31, "lower_mark_eV": -3.2, "upper_mark_eV": -1.8}, "Te 5s": {"electrons_per_atom": 1.6, "centre_eV": -11.92, "lower_mark_eV": -12.0, "upper_mark_eV": -11.8}, "Te 5p": {"electrons_per_atom": 4.5, "centre_eV": -3.68, "lower_mark_eV": -4.3, "upper_mark_eV": -2.8}}, "states_at_the_fermi_level_per_eV_per_atom": 0.3, "mean_states_per_eV_per_atom_in_ranges_from_the_fermi_level": {"−1.5 to 0 eV": 0.53, "−0.3 to 0 eV": 0.25, "0 to 0.3 eV": 0.42, "0 to 1.5 eV": 1.03}, "shares_at_the_fermi_level_percent": {"La 5d": 72, "La 4f": 11, "Sn 5p": 5, "Te 5p": 4, "Sb 5p": 3, "the rest": 4}, "states_at_the_fermi_level_per_eV_per_atom_of_its_element": {"La 5d": 0.43, "La 4f": 0.068, "Sn 5s": 0.001, "Sn 5p": 0.13, "Sb 5s": 0.001, "Sb 5p": 0.062, "Te 5s": 0.002, "Te 5p": 0.05}}, "structure": {"cell": {"a": 7.979, "b": 4.613, "c": 7.988, "beta": 109.5}, "sites": [["La", "2m", 0.2399, 0, 0.7489], ["La", "2n", 0.2399, 0.5, 0.2447], ["Sn", "1a", 0, 0, 0], ["Sb", "1f", 0, 0.5, 0.5], ["Te", "1e", 0.5, 0.5, 0], ["Te", "1g", 0.5, 0, 0.5]], "relaxed_in": "r²SCAN+rVV10", "starting_structure": "a calculated one from the Alexandria database"}, "ground_state": {"method": "r²SCAN+rVV10", "program": "our DFT code", "energy_above_hull_meV_per_atom": 2, "magnetic_order": "none"}, "notes_on_the_results": {"notes": ["Part of La 5d lies far down, among the s bands, which pull its lower mark down to −7.2 eV, so that isn't given as a value.", "Within 1.5 eV of the Fermi level the density of states, per eV and atom and averaged over about 0.1 eV, is highest (5.14) at the upper end of that range. Within 1.5 eV of the Fermi level it is lowest (0.095) at −0.60 eV."]}, "run_times": {"this_property": ["Our DFT code, r²SCAN+rVV10 single point with density of states (8 atoms, 200 k-points, 1,134-point k-mesh for the density of states): 47 s on 16 vCPUs (AMD EPYC)."]}}